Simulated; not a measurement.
{"formula": "CsRb2PdCl5", "space_group": "P4/mbm", "property": "spin–orbit splittings at the band edges", "method": {"name": "r²SCAN with spin–orbit coupling", "program": "dft", "known_error": "In our tests on 11 semiconductors with no atom heavier than tellurium, r²SCAN's split-off energies were typically 5% under the measured ones (in Carrier and Wei, arXiv:cond-mat/0403409), while its gaps are usually too narrow, and its spin splittings have had only one test against measurement (Sakano et al., arXiv:1205.3005)."}, "notes": ["The bands, and so the gap, were made self-consistent with spin–orbit coupling, with no atom moved.", "The crystal has an inversion, which with time reversal keeps every level twofold, so no band's spins are split.", "The remaining notes are on the crystal's structure and ground state.", "In our tests on compounds of Rh, Ir, Pd, Pt or Au with oxygen or a halogen, the gap in r²SCAN+rVV10 was typically 30 to 50% narrower than HSE06's, which may itself be too wide."], "structure": {"cell": {"a": 8.603, "c": 7.458}, "sites": [["Cs", "2a", 0, 0, 0], ["Rb", "4h", 0.1646, 0.6646, 0.5], ["Pd", "2d", 0, 0.5, 0], ["Cl", "2b", 0, 0, 0.5], ["Cl", "8k", 0.3645, 0.8645, 0.2162]], "relaxed_in": "r²SCAN+rVV10", "starting_structure": "a guess, made by putting other elements into another crystal's structure, and relaxing or resizing it with learned potentials"}, "values": {"r²SCAN_gap_without_the_coupling_eV": 2.09, "r²SCAN_gap_with_the_coupling_eV": 2.05, "valence_top_at": "M", "conduction_bottom_at": "A", "valence_spin_splitting_meV": 0, "valence_spin_splitting_coefficient_α_eV_Å": 0, "conduction_spin_splitting_meV": 0, "conduction_spin_splitting_coefficient_α_eV_Å": 0}, "ground_state": {"method": "r²SCAN+rVV10", "program": "dft", "energy_above_hull_meV_per_atom": 0, "magnetic_order": "none"}, "notes_on_the_results": {"notes": ["Without the coupling, neither edge is a threefold level that lies clear of the other bands, so no split-off energy is given."]}, "run_times": {"this_property": ["r²SCAN single point, 2 runs (18 atoms): 20 s (3×3×3 k-mesh) and 33 s (72 k-points) on 4 vCPUs (Intel Xeon).", "r²SCAN single point with band energies, 2 runs (18 atoms, 3×3×3 k-mesh, bands at 28 k-points): 12 s each on 16 vCPUs (Intel Xeon).", "r²SCAN+SOC single point with band energies (18 atoms, 3×3×3 k-mesh, with a search for the band edges over many further k-points): 29 s on 16 vCPUs (Intel Xeon).", "Together these used 18 vCPU-minutes."]}}